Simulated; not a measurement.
{"formula": "Ba2V2O7", "space_group": "P-1", "property": "Seebeck coefficient against doping and temperature", "of": {"carriers": "electrons"}, "method": {"name": "Boltzmann equation at a constant relaxation time, on HSE06's bands with spin–orbit coupling, as our own script fitted them to its levels and r²SCAN's", "program": "The DFT code and BoltzTraP2 26.3.1", "known_error": "In our only tests with gaps over 1 eV in r²SCAN, on three oxides and TiCoSb, whose gaps reach 2.2 eV, it fell short of all 14 measured coefficients, typically by a third. Our checks add no k-points between the lines that a note describes, so a value can occasionally be off by several times what they show, above all where many bands cross near an edge, as in a supercell."}, "notes": ["Each mass is that of one parabolic band with as many electrons and the same conductivity or Seebeck coefficient.", "The values without an axis are for grains of all orientations side by side. In so low a symmetry the axes are the conductivity's principal ones, which are found anew at each doping and temperature.", "While one sign of carrier conducts, the coefficient depends on how the relaxation time changes with energy, and not on its length. The second set of values has scattering in proportion to the density of states, which in doped crystals missed measurements by more, nearly always falling short, and sometimes had the wrong sign.", "Doping only moves the Fermi level in the static crystal's bands, which is crude at 10²¹ per cm³. Phonon drag and polarons are left out, and whether the crystal can be so doped or so heated isn't calculated.", "The remaining notes are on the crystal's structure and ground state.", "In our tests on thirteen oxides of pentavalent V, the gap in r²SCAN was from 13% narrower than the measured one to 30% wider, and more often wider."], "caution": "Some of these results are doubtful; see the notes after them.", "values": {"net_doping_per_cm3": [1e+18, 1e+19, 1e+20, 1e+21], "seebeck_coefficient_microvolt_per_K": {"300 K": [-737, -538, -340, -145], "600 K": [-794, -596, -398, -199], "900 K": [-828, -629, -431, -232]}, "seebeck_coefficient_with_scattering_by_density_of_states_microvolt_per_K": {"300 K": [-711, -512, -314, -120], "600 K": [-771, -572, -374, -174], "900 K": [-807, -608, -410, -210]}, "seebeck_coefficient_by_axis_microvolt_per_K": {"best conducting": {"300 K": [-714, -516, -318, -124], "600 K": [-778, -580, -382, -185], "900 K": [-816, -617, -419, -220]}, "second": {"300 K": [-784, -586, -387, -178], "600 K": [-813, -615, -416, -212], "900 K": [-839, -641, -442, -242]}, "third": {"300 K": [null, null, null, null], "600 K": [null, null, null, null], "900 K": [null, null, null, null]}}, "conductivity_over_relaxation_time_1e18_per_ohm_m_s": {"300 K": [0.0023, 0.023, 0.23, 1.9], "600 K": [0.0013, 0.013, 0.13, 1.1], "900 K": [0.00082, 0.0082, 0.081, 0.75]}, "conductivity_over_relaxation_time_by_axis_1e18_per_ohm_m_s": {"best conducting": {"300 K": [0.0048, 0.048, 0.46, 3.6], "600 K": [0.0023, 0.023, 0.22, 1.9], "900 K": [0.0014, 0.014, 0.13, 1.2]}, "second": {"300 K": [0.0015, 0.015, 0.15, 1.5], "600 K": [0.0011, 0.011, 0.1, 0.97], "900 K": [0.00072, 0.0072, 0.071, 0.67]}, "third": {"300 K": [null, null, null, null], "600 K": [null, null, null, null], "900 K": [null, null, null, null]}}, "fermi_level_above_the_conduction_band_bottom_eV": {"300 K": [-0.18, -0.12, -0.06, 0.01], "600 K": [-0.41, -0.29, -0.17, -0.04], "900 K": [-0.65, -0.47, -0.29, -0.11]}, "conductivity_mass_in_electron_masses": {"300 K": [12, 12, 12, 15], "600 K": [22, 22, 22, 25], "900 K": [34, 34, 35, 38]}, "seebeck_mass_in_electron_masses": {"300 K": [6.6, 6.6, 6.5, 5.8], "600 K": [5.1, 5.1, 5.1, 4.8], "900 K": [4.4, 4.4, 4.4, 4.2]}, "highest_power_factor_over_relaxation_time_1e10_W_per_m_K2_s": {"300 K": 4.4, "600 K": 4.5, "900 K": 4.0}, "doping_at_that_power_factor_per_cm3": {"300 K": 6e+20, "600 K": 1e+21, "900 K": 1e+21}, "seebeck_coefficient_at_that_power_factor_microvolt_per_K": {"300 K": -187, "600 K": -199, "900 K": -232}, "gap_of_these_bands_eV": 5.15}, "structure": {"cell": {"a": 7.336, "b": 7.344, "c": 13.572, "alpha": 80.76, "beta": 87.63, "gamma": 89.63}, "sites": [["Ba", "2i", 0.0862, 0.3308, 0.1575], ["Ba", "2i", 0.2289, 0.741, 0.3449], ["Ba", "2i", 0.3304, 0.2844, 0.8581], ["Ba", "2i", 0.3605, 0.8702, 0.6417], ["V", "2i", 0.1575, 0.8092, 0.0841], ["V", "2i", 0.1719, 0.1961, 0.4134], ["V", "2i", 0.2301, 0.401, 0.6035], ["V", "2i", 0.4331, 0.8027, 0.8943], ["O", "2i", 0.0049, 0.3233, 0.9541], ["O", "2i", 0.0076, 0.1195, 0.3478], ["O", "2i", 0.0563, 0.9516, 0.1535], ["O", "2i", 0.091, 0.2854, 0.5248], ["O", "2i", 0.0937, 0.4421, 0.7008], ["O", "2i", 0.2911, 0.6627, 0.1585], ["O", "2i", 0.2951, 0.3525, 0.3357], ["O", "2i", 0.2977, 0.9229, 0.9782], ["O", "2i", 0.2992, 0.6676, 0.8362], ["O", "2i", 0.3145, 0.0166, 0.4474], ["O", "2i", 0.3133, 0.5977, 0.5392], ["O", "2i", 0.3974, 0.2601, 0.6536], ["O", "2i", 0.3973, 0.3172, 0.0476], ["O", "2i", 0.4801, 0.033, 0.1957]], "relaxed_in": "r²SCAN", "starting_structure": "a calculated one from the Materials Project"}, "ground_state": {"method": "r²SCAN", "program": "dft", "energy_above_hull_meV_per_atom": 0, "magnetic_order": "none"}, "notes_on_the_results": {"notes": ["The electrons are so heavy that they may hop rather than move in bands, which the calculation assumes.", "The bands are r²SCAN's, corrected by a fit to HSE06's own levels at 34 k-points. Near the edges the fit misses a point that is left out of it by about 2 meV, on average.", "The bands have a gap of 5.15 eV, against a gap of 3.92 eV in r²SCAN with spin–orbit coupling.", "The sums count the calculated bands' states within 1.2 eV of the band edges, with BoltzTraP2's limit on the Fermi function's argument (fd._FD_XMAX) set to 60. For the second set, our script finds the mean squared velocity at each energy in bins of 0.005 meV, on up to eight randomly shifted k-meshes.", "BoltzTraP2 interpolated the bands from 242 k-points that symmetry leaves distinct, and misses further points near the edges by about 2 meV. The crystal's lattice planes lie up to 13.4 Å apart, so each k-point near a band edge was put on a line of 16 across the zone, at right angles to those planes. As a check, the sums were repeated with lines of half as many, and with a Fourier series that is smoother from one line to the next, each time with other random shifts. That changes the given tables of Seebeck coefficients and conductivities by 4% or less, with a coefficient's size taken as at least 86 μV/K and at most 500. Any that it changes by over 5%, or doesn't give, is null, as is an axis's coefficient wherever its conductivity is. So is any mass or power factor that rests on one, or itself changes by over 10%, or whose best doping isn't settled.", "The highest power factor is sought among the dopings of 10¹⁷ to 10²¹ per cm³ that give the coefficient the carriers' own sign, and leave the Fermi level within 0.5 eV of the gap. At 600 and 900 K it is still rising at one of those limits.", "The remaining notes are on the crystal's structure and ground state.", "Learned potentials relaxed some other structures of this formula and put them higher, and DFT didn't calculate them, so one may still be lower."]}, "run_times": {"this_property": ["r²SCAN+SOC single point with band energies, 3 runs (44 atoms, 18 k-points): from 40 s (bands at 5 k-points) to 2.1 min (bands at 40 k-points) on 16 vCPUs (AMD EPYC), summing to 4.4 min.", "Gaussian-process model of a hybrid's correction to the bands, 3 runs: 1 to 2 s each on 4 vCPUs (Intel Xeon), summing to 4 s.", "HSE06+SOC single point with band energies, 5 runs (44 atoms, 9 k-points, light settings): from 10 min to 21 min (both of those: bands at 6 k-points) on 8 vCPUs, summing to 68 min.", "r²SCAN+SOC single point with band energies, 6 runs (44 atoms, 18 k-points): from 2.9 min to 16 min (both of those: bands at 36 k-points) on 16 vCPUs (Intel Xeon), summing to 39 min.", "BoltzTraP2, band interpolation and Boltzmann transport, 3 runs (44 atoms, 45 bands): from 55 s (122 irreducible k-points) to 84 s (242 irreducible k-points) on 4 vCPUs (AMD EPYC), summing to 3.5 min.", "Together these used 21 vCPU-hours."]}}